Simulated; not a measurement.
{"formula": "TlMnInBr6", "space_group": "P-31c", "property": "electric field gradients and quadrupole couplings", "method": {"name": "r²SCAN+U+rVV10 (U = 1.7 eV on Mn)", "program": "dft", "known_error": "In our tests on 74 crystals, none a known magnet or with a U, 83 quadrupole couplings lay typically 10% from the measured ones, but small ones can be far off, and in four salts with nearly degenerate d orbitals Fe's Mössbauer splittings were mostly 1.6 to 3 times too large."}, "notes": ["The gradients are for atoms at rest. Vzz is the tensor's principal value of largest size. A coupling is the size of eQVzz/h, for the isotope's tabulated quadrupole moment Q (Stone, IAEA, INDC(NDS)-0833, 2021).", "Spin–orbit coupling is left out, which can move the gradients at and beside Tl and In. In our tests it moved some heavy elements' by next to nothing, and Bi's in Bi₂Se₃ by over half.", "We haven't compared a gradient at Tl with measurement, so the known error doesn't cover it.", "The gradients are those of the magnetic state, whose order, uneven filling of the orbitals or slight distortion can give a site a gradient or an asymmetry that the structure's symmetry forbids. Where it makes a site's atoms differ, the largest is given. An NQR line leaves out the hyperfine field of that order, which would split it.", "The remaining notes are on the crystal's structure and ground state.", "In our tests on five chlorides and bromides, the gap in r²SCAN with a U was up to 1.5 eV too narrow.", "r²SCAN+U+rVV10 can choose the wrong magnetic order, or give one to a crystal that really has none."], "caution": "Some of these results are doubtful; see the notes after them.", "structure": {"cell": {"a": 6.947, "c": 14.13}, "sites": [["Tl", "2b", 0, 0, 0], ["Mn", "2c", "1/3", "2/3", 0.25], ["In", "2d", "2/3", "1/3", 0.25], ["Br", "12i", -0.0002, 0.3711, 0.1399]], "relaxed_in": "r²SCAN+U+rVV10 (U = 1.7 eV on Mn)", "starting_structure": "a calculated one from the Alexandria database"}, "values": {"sites": {"Tl": {"Vzz_1e21_V_per_m2": -3.5, "asymmetry": 0.0}, "Mn": {"Vzz_1e21_V_per_m2": 0.059, "asymmetry": 0.01, "isotope": "55Mn", "quadrupole_coupling_size_MHz": 0.474, "highest_NQR_line_MHz": 0.142}, "In": {"Vzz_1e21_V_per_m2": -0.135, "asymmetry": 0.02, "isotope": "115In", "quadrupole_coupling_size_MHz": 2.52, "highest_NQR_line_MHz": 0.42}, "Br": {"Vzz_1e21_V_per_m2": -20.8, "asymmetry": 0.94, "Vzz_axis": "at 85° to its shortest bond (to Mn)", "isotope": "79Br", "quadrupole_coupling_size_MHz": 156, "highest_NQR_line_MHz": 88.5}}}, "ground_state": {"method": "r²SCAN+U+rVV10", "program": "dft", "energy_above_hull_meV_per_atom": 31, "magnetic_order": "antiferromagnetic"}, "notes_on_the_results": {"notes": ["By Löwdin's projections, Br's p orbital along the axis of Vzz holds 1.93 electrons, and the two across it 1.74 each on average. These counts move charge from anions to cations, so they compare only between sites with like neighbours, and to about 0.03 electron. In our tests an imbalance of under 0.2 electron followed the gradient poorly.", "Where the asymmetry is near 1, Vzz's sign and axis say little."]}, "run_times": {"this_property": ["r²SCAN+U+rVV10 single point with electric field gradients (36 atoms, 54 k-points, spin-polarised): 1.7 min on 16 vCPUs (Intel Xeon).", "r²SCAN+U+rVV10 single point (36 atoms, 54 k-points, spin-polarised): 2.0 min on 16 vCPUs (Intel Xeon).", "Together these used 59 vCPU-minutes."]}}